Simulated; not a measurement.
{"formula": "Sc3OsO", "space_group": "Cmcm", "property": "Bader charges", "method": {"name": "r²SCAN, with Bader's analysis of the density", "program": "our DFT code", "known_error": "In our tests on over 100 crystals, our DFT code's and VASP's mean charges of an element differed by 0.01 e in the median, and by about 0.3 e at most, in perchlorates, where our DFT code's match a calculation with all the electrons."}, "notes": ["Sites are numbered by element in the order of the structure's list, and are given only where an element's atoms differ by 0.05 e or more.", "A Bader charge is not an oxidation state: in a salt it's usually smaller, and in an alloy it also counts how the atoms share the space.", "Our own script averages the atoms' charges, and gives any maximum of the density on a bond between two like atoms of a non-metal or metalloid to those atoms.", "Electrons between the atoms, as in an electride, count as an atom's unless the density has a maximum there.", "The values leave out spin–orbit coupling."], "values": {"mean_charges_e": {"Sc": 1.45, "Os": -2.82, "O": -1.53}, "charges_of_unlike_sites_e": {"Sc1": 1.37, "Sc2": 1.49}, "mean_basin_volumes_Å3": {"Sc": 11.5, "Os": 33.0, "O": 12.8}}, "structure": {"cell": {"a": 3.301, "b": 11.632, "c": 8.346}, "sites": [["Sc", "4c", 0, 0.0517, 0.25], ["Sc", "8f", 0, 0.3644, 0.0552], ["Os", "4c", 0, 0.7352, 0.25], ["O", "4a", 0, 0, 0]], "relaxed_in": "r²SCAN", "starting_structure": "a calculated one from the Alexandria database"}, "ground_state": {"method": "r²SCAN", "program": "our DFT code", "energy_above_hull_meV_per_atom": 35, "magnetic_order": "none"}, "run_times": {"this_property": ["Our DFT code, r²SCAN single point with Bader charges (10 atoms, 600 k-points): 29 s on 4 vCPUs (AMD EPYC)."]}}